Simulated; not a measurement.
{"formula": "Ca5As3F", "space_group": "I4/mcm", "property": "electric field gradients and quadrupole couplings", "method": {"name": "r²SCAN", "program": "dft", "known_error": "In our tests on 74 crystals, 83 quadrupole couplings of various elements lay typically 10% from the measured ones, and within 25% four times in five, though small ones can be far off."}, "notes": ["The gradients are for atoms at rest. Vzz is the tensor's principal value of largest size. A coupling is the size of eQVzz/h, for the isotope's tabulated quadrupole moment Q (Stone, IAEA, INDC(NDS)-0833, 2021). A site's number counts its element's sites in the structure's order.", "The remaining notes are on the crystal's structure and ground state.", "The gap in r²SCAN is typically 20 to 30% too narrow, by our tests."], "structure": {"cell": {"a": 8.008, "c": 13.416}, "sites": [["Ca", "4c", 0, 0, 0], ["Ca", "16l", 0.1514, 0.6514, 0.137], ["As", "4a", 0, 0, 0.25], ["As", "8h", 0.3437, 0.8437, 0], ["F", "4b", 0, 0.5, 0.25]], "relaxed_in": "r²SCAN", "starting_structure": "a guess, made by putting other elements into another crystal's structure, and relaxing or resizing it with learned potentials"}, "values": {"sites": {"Ca1": {"Vzz_1e21_V_per_m2": 3.09, "asymmetry": 0.0, "isotope": "43Ca", "quadrupole_coupling_size_MHz": 3.05, "highest_NQR_line_MHz": 0.653}, "Ca2": {"Vzz_1e21_V_per_m2": -3.29, "asymmetry": 0.07, "isotope": "43Ca", "quadrupole_coupling_size_MHz": 3.25, "highest_NQR_line_MHz": 0.696}, "As1": {"Vzz_1e21_V_per_m2": -2.82, "asymmetry": 0.0, "Vzz_axis": "along c (towards a neighbouring Ca)", "isotope": "75As", "quadrupole_coupling_size_MHz": 21.2, "highest_NQR_line_MHz": 10.6}, "As2": {"Vzz_1e21_V_per_m2": -4.16, "asymmetry": 0.02, "Vzz_axis": "at right angles to c", "isotope": "75As", "quadrupole_coupling_size_MHz": 31.3, "highest_NQR_line_MHz": 15.7}, "F": {"Vzz_1e21_V_per_m2": 0.55, "asymmetry": 0.0}}}, "ground_state": {"method": "r²SCAN", "program": "dft", "energy_above_hull_meV_per_atom": 0, "magnetic_order": "none"}, "notes_on_the_results": {"notes": ["By Löwdin's projections, As1's p orbital along the axis of Vzz holds 1.45 electrons, and the two across it 1.44 each on average; As2's p orbital along the axis of Vzz holds 1.42 electrons, and the two across it 1.43 each on average. These counts move charge from anions to cations, so they compare only between sites with like neighbours, and to about 0.03 electron. In our tests an imbalance of under 0.2 electron followed the gradient poorly."]}, "run_times": {"this_property": ["r²SCAN single point with electric field gradients (18 atoms, 5×5×5 k-mesh): 24 s on 4 vCPUs (AMD EPYC).", "r²SCAN single point (18 atoms, 5×5×5 k-mesh): 39 s on 4 vCPUs (AMD EPYC).", "Together these used 4.2 vCPU-minutes."]}}